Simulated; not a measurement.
{"material": "amorphous Hf₀.₉Mg₀.₁O₁.₉ on SiGe₃", "family": "amorphous insulators on silicon, germanium and other cubic channels", "design": {"channel": "SiGe3", "host": "Hf", "guest": "Mg", "share": 0.1, "nitrogen": 0}, "what": "one cell of amorphous Hf₀.₉Mg₀.₁O₁.₉", "formula": "Hf32Mg4O68", "method": "Quenched from the melt with the learned potential PET-MAD, which also gave the vibrations, and relaxed with its cell in r²SCAN (our DFT code). The gap with vibrations is from one snapshot, so its difference from the gap at rest is noisy. A gap is at Γ. It passes over one filled level for every 20 anions, and up to as many empty ones that are spread over fewer than ten atoms. The optical permittivity is from r²SCAN in VASP.", "check_against_measurements": {"summary": "This method failed its check, against internal photoemission from one group on 12 channels and photoemission from seven groups on silicon. Between channels, a change in the insulator's conduction edge over the channel's valence edge was 0.68 eV off (root mean square), where 0.5 was allowed and predicting no change gives 0.70. A change of insulator was 0.69 eV off for electrons, against 0.64, and 0.87 for holes, against 0.92. Without silica, both were about twice as far off as predicting no change. Against internal photoemission, the conduction edges of insulators other than silica lay 0.5 eV too low on silicon, on average, and 0.5 eV too high on germanium. Barriers for holes were 0.7 eV too high on average, and Al₂O₃'s and HfO₂'s on silicon 0.9 to 2.3 eV too high. Nine of the alloy channels weren't compared, SiGe among them. The channel's gap, which the barrier for electrons subtracts, is unchecked, as are the density, the permittivity and the bonds.", "properties": {}}, "caveats": ["By our own rule, a cell is partly crystallised if its cations' strongest Bragg peak is over half a perfect crystal's. Glassy ones have 0.15 to 0.4 of it, and some lie between.", "The hybrid's gaps of these glasses can miss those of real films by about 2 eV either way. Silica's is 9.9 eV against a measured 8.9 (Afanas'ev and Stesmans, 2000)."], "quench_ps": 14.1, "partly_crystallised": false, "density_g_cm3": 8.586, "optical_permittivity_zz": 4.059, "gap_ev": {"r2scan": 4.599, "hse06": 5.669, "dielectric_dependent_pbe0": 6.385, "dielectric_dependent_pbe0_with_vibrations": 5.929}, "cations": {"Hf": {"anions_around": 6.438, "median_bond_angstrom": 2.102}, "Mg": {"anions_around": 5.0, "median_bond_angstrom": 2.081}}, "largest_force_left_ev_angstrom": 0.033, "structure_from_learned_potential": {"lattice_angstrom": [[11.014, 0.0, 0.0], [0.0, 11.014, 0.0], [0.0, 0.0, 11.014]], "sites_fractional": [["O", 0.6614, 0.2386, 0.3074], ["Hf", 0.2074, 0.3035, 0.7626], ["Hf", 0.0605, 0.4507, 0.5253], ["O", 0.0409, 0.1453, 0.9169], ["Hf", 0.5415, 0.7588, 0.2614], ["O", 0.0969, 0.3755, 0.8886], ["O", 0.0333, 0.6397, 0.5739], ["Hf", 0.4885, 0.4166, 0.5705], ["O", 0.5689, 0.801, 0.4424], ["O", 0.3867, 0.6537, 0.2119], ["Hf", 0.8523, 0.9792, 0.2575], ["O", 0.6004, 0.0541, 0.9183], ["O", 0.498, 0.0665, 0.6997], ["O", 0.5432, 0.8534, 0.1057], ["Mg", 0.6054, 0.4376, 0.2828], ["Hf", 0.7494, 0.8638, 0.0335], ["O", 0.8008, 0.2621, 0.0916], ["O", 0.894, 0.4568, 0.6013], ["Hf", 0.2459, 0.8948, 0.4099], ["O", 0.1059, 0.8542, 0.5452], ["O", 0.2495, 0.8284, 0.0549], ["Hf", 0.6389, 0.1767, 0.0642], ["O", 0.1912, 0.4689, 0.6658], ["O", 0.3669, 0.9211, 0.5512], ["O", 0.481, 0.581, 0.4776], ["O", 0.8053, 0.9532, 0.8687], ["O", 0.6371, 0.3178, 0.5965], ["O", 0.9274, 0.9055, 0.1063], ["O", 0.4516, 0.5664, 0.6963], ["O", 0.1481, 0.6495, 0.8773], ["Hf", 0.2847, 0.5699, 0.7845], ["Hf", 0.6378, 0.93, 0.7663], ["Hf", 0.2053, 0.2446, 0.1038], ["O", 0.2063, 0.0562, 0.0956], ["O", 0.092, 0.278, 0.5945], ["O", 0.3799, 0.9053, 0.2816], ["O", 0.4834, 0.1407, 0.4515], ["Hf", 0.7327, 0.8652, 0.4949], ["O", 0.5477, 0.2749, 0.9232], ["Hf", 0.841, 0.6317, 0.6446], ["O", 0.9584, 0.1188, 0.2987], ["O", 0.7061, 0.0112, 0.3765], ["O", 0.2834, 0.2411, 0.2601], ["O", 0.9625, 0.6188, 0.2949], ["O", 0.1721, 0.5121, 0.3771], ["Hf", 0.5801, 0.64, 0.8225], ["Hf", 0.192, 0.0313, 0.9109], ["O", 0.8432, 0.2214, 0.4671], ["Mg", 0.7789, 0.3768, 0.7178], ["Hf", 0.4468, 0.1372, 0.8533], ["Hf", 0.8063, 0.611, 0.1961], ["O", 0.2007, 0.0782, 0.4647], ["Hf", 0.4291, 0.7353, 0.5695], ["Hf", 0.0777, 0.4816, 0.2191], ["O", 0.2861, 0.2128, 0.9384], ["Hf", 0.8528, 0.2858, 0.2822], ["O", 0.5159, 0.7986, 0.7213], ["O", 0.2532, 0.1148, 0.7432], ["Hf", 0.972, 0.601, 0.9415], ["Mg", 0.3401, 0.5654, 0.3643], ["O", 0.3708, 0.9845, 0.9196], ["O", 0.7285, 0.0289, 0.1248], ["O", 0.8412, 0.2308, 0.8193], ["O", 0.9253, 0.4873, 0.0915], ["Hf", 0.0012, 0.7478, 0.4234], ["Hf", 0.0221, 0.1467, 0.4858], ["O", 0.7439, 0.7976, 0.2281], ["O", 0.0958, 0.6443, 0.1056], ["Hf", 0.1001, 0.7762, 0.7081], ["O", 0.3972, 0.6129, 0.9364], ["O", 0.1079, 0.8381, 0.3016], ["Hf", 0.4571, 0.2258, 0.2914], ["Hf", 0.6745, 0.1576, 0.4899], ["O", 0.0404, 0.3038, 0.1362], ["Hf", 0.4636, 0.4245, 0.9915], ["Hf", 0.2761, 0.6482, 0.07], ["Hf", 0.3878, 0.9507, 0.1074], ["O", 0.9017, 0.9008, 0.4181], ["O", 0.5222, 0.3442, 0.1474], ["O", 0.8386, 0.6947, 0.028], ["O", 0.9418, 0.7013, 0.7829], ["Hf", 0.9226, 0.0674, 0.7975], ["O", 0.3655, 0.2905, 0.6268], ["O", 0.6929, 0.5498, 0.7126], ["Hf", 0.9345, 0.321, 0.9622], ["O", 0.2981, 0.7246, 0.4405], ["O", 0.4775, 0.1122, 0.1394], ["O", 0.6212, 0.6024, 0.2211], ["O", 0.4631, 0.385, 0.3864], ["Hf", 0.3534, 0.0996, 0.579], ["O", 0.2482, 0.4519, 0.1091], ["O", 0.3471, 0.4029, 0.8424], ["O", 0.9653, 0.0592, 0.6262], ["O", 0.7806, 0.4505, 0.2857], ["O", 0.0028, 0.3641, 0.3632], ["O", 0.7083, 0.0189, 0.6125], ["O", 0.0774, 0.9236, 0.8186], ["Mg", 0.0846, 0.8327, 0.1303], ["O", 0.6495, 0.7872, 0.9008], ["O", 0.6057, 0.5145, 0.95], ["O", 0.877, 0.4664, 0.8641], ["O", 0.7455, 0.8011, 0.6675], ["O", 0.2738, 0.7272, 0.6894], ["O", 0.8206, 0.6967, 0.4749]]}, "structure_after_r2scan": {"lattice_angstrom": [[11.085, 0.272, -0.098], [0.272, 11.282, -0.03], [-0.098, -0.03, 10.673]], "sites_fractional": [["O", 0.6544, 0.2422, 0.2921], ["Hf", 0.2082, 0.3004, 0.7791], ["Hf", 0.0625, 0.4461, 0.5361], ["O", 0.0575, 0.1128, 0.9299], ["Hf", 0.4921, 0.7481, 0.2651], ["O", 0.0924, 0.3304, 0.9199], ["O", 0.0321, 0.6365, 0.5756], ["Hf", 0.4853, 0.3882, 0.5917], ["O", 0.5622, 0.7879, 0.442], ["O", 0.3752, 0.6345, 0.1913], ["Hf", 0.8724, 0.9726, 0.2599], ["O", 0.6031, 0.054, 0.9249], ["O", 0.494, 0.0468, 0.6934], ["O", 0.546, 0.8484, 0.1245], ["Mg", 0.6098, 0.4476, 0.2739], ["Hf", 0.7612, 0.8734, 0.0312], ["O", 0.788, 0.2713, 0.0881], ["O", 0.8919, 0.4614, 0.5936], ["Hf", 0.2303, 0.9008, 0.3984], ["O", 0.1227, 0.83, 0.5339], ["O", 0.2627, 0.8373, 0.0247], ["Hf", 0.6395, 0.1742, 0.0763], ["O", 0.1996, 0.4556, 0.6704], ["O", 0.3568, 0.9229, 0.544], ["O", 0.4063, 0.5659, 0.5699], ["O", 0.8048, 0.9561, 0.8575], ["O", 0.6444, 0.31, 0.6002], ["O", 0.9328, 0.922, 0.0863], ["O", 0.4948, 0.4753, 0.7616], ["O", 0.1592, 0.6288, 0.8557], ["Hf", 0.3173, 0.5602, 0.7561], ["Hf", 0.6397, 0.9232, 0.7582], ["Hf", 0.17, 0.2184, 0.074], ["O", 0.2131, 0.0438, 0.0925], ["O", 0.096, 0.2771, 0.6116], ["O", 0.3618, 0.9107, 0.2697], ["O", 0.4674, 0.1738, 0.4517], ["Hf", 0.7286, 0.8617, 0.4755], ["O", 0.5529, 0.2722, 0.9228], ["Hf", 0.842, 0.6355, 0.6429], ["O", 0.9629, 0.1161, 0.3014], ["O", 0.7097, 0.0123, 0.3636], ["O", 0.2651, 0.2689, 0.2261], ["O", 0.9779, 0.6125, 0.2925], ["O", 0.1719, 0.4995, 0.3932], ["Hf", 0.5922, 0.6414, 0.8424], ["Hf", 0.207, 0.0032, 0.8938], ["O", 0.8335, 0.2183, 0.4647], ["Mg", 0.7848, 0.3808, 0.7081], ["Hf", 0.4538, 0.14, 0.8461], ["Hf", 0.8076, 0.6223, 0.2069], ["O", 0.1948, 0.0782, 0.4555], ["Hf", 0.4232, 0.7521, 0.568], ["Hf", 0.0744, 0.4612, 0.2314], ["O", 0.2953, 0.2017, 0.9354], ["Hf", 0.8518, 0.2834, 0.2798], ["O", 0.5237, 0.782, 0.7185], ["O", 0.2457, 0.1046, 0.7346], ["Hf", 0.9745, 0.6176, 0.9471], ["Mg", 0.3318, 0.5553, 0.3737], ["O", 0.3891, 0.9856, 0.9104], ["O", 0.7371, 0.0321, 0.13], ["O", 0.8513, 0.2365, 0.8238], ["O", 0.9319, 0.4999, 0.0911], ["Hf", 0.9987, 0.7467, 0.4179], ["Hf", 0.0201, 0.1607, 0.4885], ["O", 0.7878, 0.8055, 0.2403], ["O", 0.0823, 0.7014, 0.0695], ["Hf", 0.1052, 0.7584, 0.7103], ["O", 0.4085, 0.622, 0.9202], ["O", 0.0863, 0.8563, 0.2912], ["Hf", 0.4347, 0.2584, 0.2788], ["Hf", 0.6703, 0.1527, 0.4755], ["O", 0.0143, 0.2975, 0.1466], ["Hf", 0.48, 0.4318, 0.9702], ["Hf", 0.2579, 0.6519, 0.0407], ["Hf", 0.4041, 0.962, 0.1], ["O", 0.9034, 0.9012, 0.4377], ["O", 0.5036, 0.3664, 0.1462], ["O", 0.8294, 0.6981, 0.0323], ["O", 0.94, 0.71, 0.785], ["Hf", 0.9275, 0.0689, 0.8066], ["O", 0.3836, 0.2667, 0.6777], ["O", 0.7004, 0.5627, 0.7163], ["Hf", 0.9161, 0.3422, 0.9698], ["O", 0.3289, 0.7316, 0.4018], ["O", 0.4761, 0.1219, 0.1514], ["O", 0.625, 0.6205, 0.2487], ["O", 0.4628, 0.4128, 0.3918], ["Hf", 0.3481, 0.0958, 0.5764], ["O", 0.1988, 0.4944, 0.1144], ["O", 0.312, 0.4184, 0.8819], ["O", 0.968, 0.0717, 0.6315], ["O", 0.789, 0.4502, 0.2824], ["O", 0.0092, 0.3407, 0.3835], ["O", 0.6967, 0.0137, 0.5982], ["O", 0.0827, 0.9103, 0.8061], ["Mg", 0.0994, 0.8683, 0.1098], ["O", 0.6547, 0.7951, 0.9027], ["O", 0.6255, 0.5253, 0.979], ["O", 0.8922, 0.477, 0.854], ["O", 0.7458, 0.8024, 0.6546], ["O", 0.2853, 0.7319, 0.6961], ["O", 0.8233, 0.6931, 0.4616]]}, "run_times": ["r²SCAN and HSE06 on the channel's crystal in our DFT code (8 atoms): 227 s on 16 vCPUs (AMD EPYC).", "melt, quench and vibrations of the glass with PET-MAD, 6 runs (104 atoms): 1,799 to 2,653 s each on 4 vCPUs (AMD EPYC).", "r²SCAN relaxation of the glass in our DFT code, 6 runs (104 atoms): 200 to 712 s each on 16 vCPUs (AMD EPYC).", "levels of the glass in our DFT code, once with HSE06 and twice with dielectric-dependent PBE0, 6 runs (104 atoms): 451 to 629 s each on 16 vCPUs (AMD EPYC).", "melt and quench of the insulator on the channel with PET-MAD, 10 runs (223 atoms): 911 to 1,420 s each on 16 vCPUs (AMD EPYC, Intel Xeon).", "r²SCAN relaxation of the stack in our DFT code, 10 runs (223 atoms): 281 to 754 s each on 16 vCPUs (Intel Xeon)."]}